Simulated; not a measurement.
{"formula": "Ta2P3Se8", "space_group": "Pbam", "property": "Bader charges", "method": {"name": "r²SCAN+rVV10, with Bader's analysis of the density", "program": "our DFT code", "known_error": "In our tests on over 100 crystals, our DFT code's and VASP's mean charges of an element differed by 0.01 e in the median, and by about 0.3 e at most, in perchlorates, where our DFT code's match a calculation with all the electrons."}, "notes": ["Sites are numbered by element in the order of the structure's list, and are given only where an element's atoms differ by 0.05 e or more.", "A Bader charge is not an oxidation state: in a salt it's usually smaller, and in an alloy it also counts how the atoms share the space.", "Our own script averages the atoms' charges, and gives any maximum of the density on a bond between two like atoms of a non-metal or metalloid to those atoms.", "Electrons between the atoms, as in an electride, count as an atom's unless the density has a maximum there.", "The values leave out spin–orbit coupling."], "structure": {"cell": {"a": 10.568, "b": 17.077, "c": 3.34}, "sites": [["Ta", "4g", 0.2212, 0.1047, 0], ["P", "2b", 0, 0, 0.5], ["P", "4h", 0.1248, 0.6847, 0.5], ["Se", "4g", 0.027, 0.6014, 0], ["Se", "4g", 0.2611, 0.2594, 0], ["Se", "4h", 0.0436, 0.1428, 0.5], ["Se", "4h", 0.2379, 0.9885, 0.5]], "relaxed_in": "r²SCAN+rVV10", "starting_structure": "a calculated one from the Alexandria database"}, "values": {"mean_charges_e": {"Ta": 1.78, "P": 0.09, "Se": -0.48}, "charges_of_unlike_sites_e": {"P1": 0.23, "P2": 0.02, "Se1": -0.35, "Se2": -0.35, "Se3": -0.59, "Se4": -0.62}, "mean_basin_volumes_Å3": {"Ta": 12.6, "P": 17.5, "Se": 28.0}}, "ground_state": {"method": "r²SCAN+rVV10", "program": "our DFT code", "energy_above_hull_meV_per_atom": 119, "magnetic_order": "none"}, "run_times": {"this_property": ["Our DFT code, r²SCAN+rVV10 single point with Bader charges (26 atoms, 192 k-points): 53 s on 16 vCPUs (AMD EPYC)."]}}